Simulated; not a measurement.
{"formula": "SrO2", "space_group": "I4/mmm", "property": "relaxed structure and ground state", "method": {"name": "AM05", "program": "VASP 6.6.1", "in_general": "The crystal is relaxed with density functional theory in VASP, a plane-wave PAW code, using AM05, a GGA functional, with spin. DFT starts from a learned potential's guess (PET-MAD or PET-OMat) where that lies near the starting structure, and from the starting structure too where the guess goes far. A few collinear magnetic orders are tried wherever a moment survives, and the relaxation keeps the starting symmetry unless such an order lowers it. All this is at 0 K, for perfectly ordered crystals, without zero-point energy, spin–orbit coupling, a Hubbard U or long-range dispersion forces. VASP gives the energies, forces and stresses, and our own optimiser moves the atoms and the cell, with the stress corrected for the finite cutoff."}, "structure": {"cell": {"a": 3.528, "c": 6.679}, "sites": [["Sr", "2a", 0, 0, 0], ["O", "4e", 0, 0, 0.3894]], "relaxed_in": "AM05", "starting_structure": "a measured one from the Crystallography Open Database", "before_relaxation": {"space_group": "I4/mmm", "cell": {"a": 3.55, "c": 6.55}, "sites": [["Sr", "2a", 0, 0, 0], ["O", "4e", 0, 0, 0.397]]}}, "values": {"volume_Å3_per_atom": 13.86, "density_g_per_cm3": 4.78, "band_gap_eV": 2.85, "least_direct_gap_eV": 2.85, "magnetic_order": "none"}, "measured": ["Measured at an unlisted temperature: a = 3.550 Å and c = 6.550 Å (Zeitschrift für Kristallographie 92, 344, 1935; COD 1010114). Cells that old were often given in kX units, and so may be 0.2% too short. The relaxed volume is 0.7% larger. In the measured cell, the relaxed fractional coordinates put every atom within 0.05 Å of its measured place."], "notes_on_the_results": {"notes": ["Relaxed SrO₂: space group I4/mmm, 3 atoms in the primitive cell, 13.86 Å³ per atom, 4.78 g/cm³", "Neighbours: Sr has 10 O at 2.60 Å. O has 1 O at 1.48 Å and 5 Sr at 2.60 Å. The shortest Sr–Sr distance is 3.53 Å.", "Elemental O couldn't be calculated in AM05, so there is no formation energy.", "Magnetism: no moments survive from a start with parallel spins.", "Band gap (AM05): 2.85 eV, direct, at the zone-boundary point k = (0, 0, 1). Here k is in the reciprocal axes of the conventional cell."]}, "run_times": {"this_calculation": ["VASP, AM05 single point, 2 runs (3 atoms): 11 s (432 k-points) and 12 s (5×5×5 k-mesh, spin-polarised, light settings) on 16 vCPUs.", "The learned potential PET-OMat, finite-difference Hessian to precondition DFT's relaxation (3 atoms): 9 s on 4 vCPUs (Intel Xeon).", "VASP, AM05 relaxation (3 atoms, 5×5×5 k-mesh, 3 steps): 24 s on 16 vCPUs (AMD EPYC).", "VASP, AM05 single point with band energies (3 atoms, 200 k-points, bands at 124 k-points): 15 s on 16 vCPUs (AMD EPYC).", "Together these used 17 vCPU-minutes."]}}